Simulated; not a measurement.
{"formula": "NaReH2Cl8", "space_group": "P-1", "property": "relaxed structure and formation energy", "method": {"name": "r²SCAN+rVV10", "program": "dft", "known_error": "On molecular and organic crystals with hydrogen in our tests, none with a Hubbard U, it put 14 formation energies 0.1 eV per atom below their measured enthalpies, and made volumes 5% too small, on average. Its competing phases and elements may have used any of our builds. Put on one zero, their energies agreed within 0.13 meV per atom in nine of ten, but about one magnetic run in fifty ended in another state."}, "notes": ["The values with spin–orbit coupling rest on a further run, with no atom moved and the spins started along c. All the others leave it out.", "The hull is built from a list of measured and predicted phases of these elements, in the same method. Most of those were relaxed by a learned potential and then loosely by DFT, which in a few left the potential's cell as it was.", "In our tests the cohesive energies of 22 transition metals missed by 0.4 eV per atom on average, and a compound carries its elements' errors in proportion.", "A label such as Cl1 counts that element's sites, in the structure's order.", "The crystal's structure is within 0.1 Å of space group C2/m.", "Through its 6 Cl, Na shares edges with 2 Re. Through its 6 Cl, Re shares edges with 2 Na.", "The formation energy is relative to bcc Na, hcp Re, H₂ molecules and Cl₂ molecules.", "Our list of phases has no other structure of this formula, so none was compared.", "Its gap is called direct or indirect in the zone of the magnetic cell, which is twice as large as the crystal's primitive cell and folds its bands.", "Without a U, the gap in r²SCAN+rVV10 of a compound with moments on an open d shell can be several times too narrow.", "The magnetic orders were compared without spin–orbit coupling, which is strong on Re, and can change which is lowest.", "r²SCAN+rVV10 can choose the wrong magnetic order, or give one to a crystal that really has none."], "caution": "Some of these results are doubtful; see the notes after them.", "values": {"formation_energy_eV_per_atom": -0.999, "energy_above_hull_meV_per_atom": 10, "cohesive_energy_eV_per_atom": 3.02, "band_gap_eV": 0.16, "gap_is_direct": false, "least_direct_gap_eV": 0.17, "density_g_per_cm3": 3.04, "volume_Å3_per_atom": 22.55, "magnetic_order": "antiferromagnetic", "kind_of_order_is_decided_in_this_method": false, "net_moment_μB_per_formula_unit": 0.0, "formation_energy_with_spin_orbit_eV_per_atom": -0.996, "band_gap_with_spin_orbit_eV": 0.13, "dimensions_of_bonding": 1, "is_polar": false, "nearest_neighbours_Å": {"H–Cl": 1.3, "Re–Cl": 2.3, "Na–Cl": 2.75}, "neighbours": {"Na": "6 Cl (2 at 2.75, 2 at 2.78 and 2 at 2.82 Å) [NaCl₆ octahedron, angles 74 to 106°]", "Re": "6 Cl (2 at 2.30, 2 at 2.32 and 2 at 2.34 Å) [ReCl₆ octahedron]", "H": "1 Cl at 1.30 Å, facing 1 Cl at 2.39 Å (Cl–H···Cl 171°)", "Cl1 and Cl3": "1 Re at 2.32 to 2.34 Å and 1 Na at 2.75 to 2.78 Å", "Cl2": "1 Re at 2.30 Å", "Cl4": "1 H at 1.30 Å and 1 Na at 2.82 Å"}, "shortest_distances_of_other_pairs_Å": {"Na–Re": 3.84}, "lowest_mixture_of_other_formulas": [{"formula": "Na2ReCl6", "space_group": "P2_1/c", "share_of_atoms": 0.375, "formation_energy_eV_per_atom": -1.499, "structure_is_from": "Alexandria"}, {"formula": "HCl", "space_group": "Cmc2_1", "share_of_atoms": 0.333, "formation_energy_eV_per_atom": -0.632, "structure_is_from": "the Materials Project"}, {"formula": "ReCl6", "space_group": "R-3", "share_of_atoms": 0.292, "formation_energy_eV_per_atom": -0.808, "structure_is_from": "the Materials Project"}], "energy_above_that_mixture_meV_per_atom": 10}, "structure": {"cell": {"a": 6.053, "b": 6.068, "c": 7.676, "alpha": 88.72, "beta": 87.92, "gamma": 73.86}, "sites": [["Na", "1a", 0, 0, 0], ["Re", "1b", 0, 0, 0.5], ["H", "2i", 0.2815, 0.2878, 0.1867], ["Cl", "2i", 0.2328, 0.7753, 0.2872], ["Cl", "2i", 0.2368, 0.2373, 0.4946], ["Cl", "2i", 0.2255, 0.769, 0.7125], ["Cl", "2i", 0.2898, 0.2903, 0.0174]], "relaxed_in": "r²SCAN+rVV10", "before_relaxation": {"source": "a calculated one from the Alexandria database", "space_group": "P-1", "cell": {"a": 6.531, "b": 6.649, "c": 7.898, "alpha": 88.37, "beta": 88.07, "gamma": 82.11}, "sites": [["Na", "1a", 0, 0, 0], ["Re", "1b", 0, 0, 0.5], ["H", "2i", 0.2584, 0.297, 0.1927], ["Cl", "2i", 0.2028, 0.8164, 0.2913], ["Cl", "2i", 0.2077, 0.2567, 0.4736], ["Cl", "2i", 0.2167, 0.8367, 0.707], ["Cl", "2i", 0.2746, 0.3026, 0.0269]]}}, "notes_on_the_results": {"notes": ["DFT reaches this structure both by itself and after a learned potential has taken the relaxation's first steps. No distortion of lower symmetry was looked for, except any that an order of spins or orbitals brings, so the crystal may be unstable against one.", "The crystal's relaxation moved far from the starting structure.", "The strongest bonds, judged by their lengths, form chains, and the shortest contact between those is H–Cl at 3.01 Å. Between atoms other than H it is Cl–Cl at 3.56 Å.", "The magnetic order is undecided, since the lowest states are too close to rank with confidence.", "Spin–orbit coupling changes the gap by at most a third, and on average narrows the direct gaps by under a third of the least one, so the bands are taken not to be inverted by it."]}, "run_times": {"relaxation_and_ground_state": ["The learned potential PET-MAD, first guess at the structure, which DFT may not use (12 atoms): 13 s on 4 vCPUs (Intel Xeon).", "r²SCAN+rVV10 single point, 20 runs: from 6 s (12 atoms, 64 k-points, light settings) to 17 s (48 atoms, 16 k-points, spin-polarised, light settings) on 16 vCPUs, summing to 3.8 min.", "r²SCAN+rVV10 relaxation, 6 runs (spin-polarised): from 9 s (12 atoms, 48 k-points, 2 steps) to 42 s (24 atoms, 32 k-points, 9 steps) on 16 vCPUs, summing to 2.7 min.", "r²SCAN+rVV10 single point with band energies, 4 runs (24 atoms, spin-polarised): from 13 s (24 k-points, bands at 17 k-points) to 62 s (72 k-points, bands at 180 k-points) on 16 vCPUs (AMD EPYC), summing to 2.3 min.", "r²SCAN+rVV10+SOC single point with band energies, 2 runs (24 atoms, 24 k-points): 61 s (bands at 17 k-points) and 61 s (with a search for the band edges over many further k-points) on 16 vCPUs.", "Together these used 2.9 vCPU-hours."]}}